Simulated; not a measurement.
{"formula": "TiGe2", "space_group": "Fddd", "property": "electron–phonon coupling and superconductivity", "method": {"name": "Harmonic phonons and their coupling to the electrons by linear response in r²SCAN, without spin–orbit coupling, and then the isotropic Eliashberg equations, with an assumed μ* of 0.13, the conventional value (arXiv:cond-mat/9604124), which we take at the phonons' root mean square energy", "program": "dft", "known_error": "In our tests on 39 superconductors it gave 0.3 to 5.5 times the measured transition temperature, and typically 1.3 times, on 20 its λ was typically 1.5 times the value inferred from experiment, and a few metals that hardly superconduct, or don't, got transitions of up to 12 K."}, "notes": ["The mesh of phonons stands for a supercell 15 Å wide. The electrons' smearing of 0.4 eV, with which the phonons were calculated, can hide a weak charge-density wave.", "A transition temperature of zero means that none was found down to 0.1 K.", "The remaining notes are on the crystal's structure and ground state.", "A real form can lie above another if it is made at high pressure or temperature. DFT can also misrank two forms, as r²SCAN puts rutile above anatase, and hcp Co above bcc."], "caution": "Some of these results are doubtful; see the notes after them.", "values": {"electron_phonon_coupling_lambda": 0.3, "lambda_by_the_element_that_moves": {"Ti": 0.1, "Ge": 0.2}, "three_lowest_branches_share_of_lambda_percent": 21, "most_strongly_coupled_share_of_the_zone_that_gives_half_of_lambda_percent": 40, "superconducting_temperature_K": 0.0, "superconducting_temperature_at_other_mu_star_K": {"0.10": 0.11, "0.16": 0}, "superconducting_temperature_anisotropic_K": 0.0, "sommerfeld_coefficient_with_phonon_enhancement_mJ_per_K2_per_mol_of_formula_units": 3.0, "states_of_both_spins_at_fermi_level_per_eV_per_atom": 0.32, "plasma_energy_eV": 5.0, "root_mean_square_fermi_speed_1e6_m_per_s": 0.69, "coupling_weighted_logarithmic_mean_phonon_energy_meV": 20, "coupling_weighted_root_mean_square_phonon_energy_meV": 24, "lambda_times_mean_square_phonon_energy_meV2": 170, "phonon_energy_below_which_half_of_lambda_lies_meV": 21, "highest_phonon_energy_meV": 39}, "structure": {"origin_choice": 2, "cell": {"a": 5.031, "b": 8.618, "c": 8.755}, "sites": [["Ti", "8a", 0.125, 0.125, 0.125], ["Ge", "16f", 0.125, 0.4572, 0.125]], "relaxed_in": "r²SCAN", "starting_structure": "a calculated one from the Materials Project"}, "ground_state": {"method": "r²SCAN", "program": "dft", "energy_above_hull_meV_per_atom": 48, "magnetic_order": "none"}, "notes_on_the_results": {"notes": ["With an eighth of the points on the mesh for the Fermi surface, λ comes out 2% lower. The full mesh's density of states is within 3% of the converged one. The phonons' own mesh wasn't refined. The phonons were calculated directly at none of the wavevectors that would double the primitive cell, so an instability there could be missed.", "The remaining notes are on the crystal's structure and ground state.", "Another structure of this formula, one built by analogy with a form of HfGe₂, in space group Cmcm, lies 10 meV per atom below the crystal."]}, "run_times": {"this_property": ["r²SCAN single point, 2 runs (6 atoms): 5 s (96 k-points) and 15 s (10×10×10 k-mesh) on 4 vCPUs (AMD EPYC).", "r²SCAN relaxation (6 atoms, 360 k-points, 5 steps): 13 s on 4 vCPUs (AMD EPYC).", "r²SCAN DFPT electron–phonon coupling with its ground state, Boltzmann resistivity and Eliashberg equations (6 atoms, 6×6×6 k-mesh, 3×3×3 q-mesh, 16×16×16 fine k- and q-mesh): 39 min on 60 vCPUs (Intel Xeon).", "Together these used 39 vCPU-hours."]}}